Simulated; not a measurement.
{"step": "CO* → C* + O*", "covered_by": "CO*, 4 in the cell, or 3.6 a nm²", "face": "CoSi₂(111)", "about": "Part of a network of reactions for the thermal atomic layer deposition of CoSi2 on itself. The slab was cut from the crystal at rev-vdW-DF2's lattice (a = 5.349 Å), and is 10.7 Å thick, with its lowest 50% of atoms held and Si outermost. In rev-vdW-DF2 it had the lowest surface energy of 18 endings of 9 low-index faces that aren't polar, each in its smallest cell, at chemical potentials midway between those of the film's equilibria with its two neighbouring solids. In rev-vdW-DF2's tests of this slab with Cl, CO and an adatom, a finer k-mesh than the energies' moved an energy of adsorption by up to 0.02 eV (1.6%), a wider cell (where the site was the same) by 0.01 eV (1.2%), and more held layers by 0.09 eV (7.5%), where the percentages are of those energies' mean size.", "method": "Plane-wave PAW DFT in our DFT code. rev-vdW-DF2 made the structures and vibrations, from starts that learned potentials proposed, and r²SCAN+rVV10, optB88-vdW and RPBE are single points on those structures. optB88-vdW is close kin to rev-vdW-DF2, so their agreement shows little. RPBE has no dispersion, so it binds large fragments too weakly, to the slab and to each other. A star marks what is adsorbed. Energies are electronic, with no zero-point energy unless they say so. PET-MAD ran with D3 dispersion. The slab is Co36Si72, with its lowest 54 atoms held, in a cell of 1.12 nm² by 27.5 Å, with a dipole correction. Its k-mesh is 2×2 shifted for structures and 3×3 shifted for energies, which are extrapolated from a Gaussian smearing of 0.2 eV. Each energy had a search for lower electronic states. rev-vdW-DF2's also tested for a magnet, and the other methods have spin only where it found one. In a bond or a structure the slab's atoms are marked (s) and the layer's (l), and z is from the slab's highest atom under the layer alone. Atoms count as bonded within 1.22 times the sum of their covalent radii plus 0.1 Å, and hollows of different stacking aren't told apart. Wavenumbers are with the slab held still, so by the reduced mass the stretch of a bond to one of its atoms is too low, by up to about half where that atom is much the lighter. The layer is held still too, so the stretch of a heavy atom's bond to one of its light atoms can be several times too low. The layer's copies are spectators, and whatever the equation names is added to them. Every structure has that same count, which stay whole on the slab but are arranged anew, and its energy is taken against the layer alone, as its own search arranged it, which needn't be the lowest way. What is added can squeeze the spectators into the rest of a small cell, which can cost more than on a wide face at this coverage. Only a metal atom that is added, bare or in a complex, may bond to spectators, and not if one of its ligands is their like. Any other bond to one counts as another species, and so as another step. Whether such a layer would form, or last at a process's temperature, isn't tested here. Each reactant and product is at its lowest found, in a cell of its own with the whole layer.", "the_layer_alone_in_rev-vdW-DF2": {"copies_by_their_bonds": {"C to 1 Co": 4}}, "search": "The learned potential PET-MAD began 18 scans and 40 guesses with the bonds half made, tried tops in 96 further arrangements of the spectators, and refined the lowest. DFT tried 2 of its lowest paths, and a lower one may exist. Moves between sites, of the spectators too, are taken to be faster than the step.", "known_errors": ["Against 15 barriers of small molecules on Ru, Rh, Ir and NiAl, derived from measurements (three are those of functionals that match molecular beams, one of them RPBE), the mean absolute error was 0.41 eV (46% of the mean size) in rev-vdW-DF2, 0.50 (55%) in r²SCAN+rVV10, 0.35 (39%) in optB88-vdW and 0.16 (18%) in RPBE. On average rev-vdW-DF2 put the 7 from the gas 0.56 eV (77%) too low, the 5 splittings on the surface 0.29 eV (31%) too low and the 3 recombinations 0.28 eV (22%) too high. In rev-vdW-DF2, 29 differences between them of over 0.2 eV (0.87 on average) were 58% off, and 86% had the right sign. So rev-vdW-DF2 missed our pass mark (0.2 eV and 25%, with differences under 50% off and 85% right in sign). RPBE met it. Trends between faces are barely tested. No measured case had a halogen, a precursor or a large ligand, or was on Mo or a silicide.", "That check is of clean faces. Among spectators only two values were checked, water's binding among O on Ru and CO's barrier to burning among O on Rh (with 0.44 of a layer, against the measured 0.5), and the mean absolute error was 0.18 eV (20% of the mean size) in rev-vdW-DF2, 0.33 (37%) in r²SCAN+rVV10, 0.18 (21%) in optB88-vdW and 0.27 (30%) in RPBE. These are too few for a pass.", "A lower arrangement may exist. A fragment that is no step's reactant has seldom had such a start.", "Of 161 random states and tops on covered faces, a search twice as long from another seed found one lower by over 0.1 eV for 29 (18%), by 1.12 eV at most, and only a higher one for 25. It found one for 1 of the 2 that had none.", "In 14 random cases with no spin in the narrower cells, VASP's r²SCAN+rVV10 gave the saddles' heights over their two ends within 0.008 eV of this program's on average (1.0% of their mean size), and 0.04 eV at worst."], "outcome": "The top is a saddle that was converged on DFT's forces, with a negative curvature along its mode. DFT relaxations from its two sides gave the structures before and after it. Those could stop at 0.05 eV/Å, so either may be a shelf and no true minimum.", "top_above_the_reactants_eV": {"covered": {"rev-vdW-DF2": 2.19, "r²SCAN+rVV10": 2.48, "optB88-vdW": 2.05, "RPBE": 2.42, "range": "0.43 eV, 19% of their mean size (0.43 eV without RPBE)"}, "clean": {"rev-vdW-DF2": 2.15, "r²SCAN+rVV10": 2.27, "optB88-vdW": 2.08, "RPBE": 2.54}}, "top_above_the_free_molecule_eV": {"covered": {"rev-vdW-DF2": 1.28, "r²SCAN+rVV10": 1.41, "optB88-vdW": 1.19, "RPBE": 1.88, "range": "0.69 eV, 48% of their mean size (0.22 eV without RPBE)", "signs": "agree"}, "clean": {"rev-vdW-DF2": 0.62, "r²SCAN+rVV10": 0.52, "optB88-vdW": 0.63, "RPBE": 1.38}}, "top_above_the_products_eV": {"covered": {"rev-vdW-DF2": 0.57, "r²SCAN+rVV10": 0.82, "optB88-vdW": 0.51, "RPBE": 0.49, "range": "0.33 eV, 55% of their mean size (0.31 eV without RPBE)"}, "clean": {"rev-vdW-DF2": 0.67, "r²SCAN+rVV10": 0.72, "optB88-vdW": 0.68, "RPBE": 0.71}}, "reaction_energy_eV": {"covered": {"rev-vdW-DF2": 1.62, "r²SCAN+rVV10": 1.66, "optB88-vdW": 1.53, "RPBE": 1.92, "range": "0.39 eV, 23% of their mean size (0.13 eV without RPBE)", "signs": "agree"}, "clean": {"rev-vdW-DF2": 1.48, "r²SCAN+rVV10": 1.55, "optB88-vdW": 1.4, "RPBE": 1.83}}, "rise_of_the_top_from_the_clean_face_eV": {"rev-vdW-DF2": 0.66, "r²SCAN+rVV10": 0.89, "optB88-vdW": 0.56, "RPBE": 0.5, "range": "0.39 eV, 60% of their mean size (0.33 eV without RPBE)", "signs": "agree"}, "rates": {"about": "By transition-state theory, at kT/h over the highest in free energy of the top and the two sides, with no tunnelling, diffusion or count of equivalent paths. Where two fragments meet, a constant is per site, and is to be multiplied by both coverages. The adsorbate's atoms vibrate harmonically on a rigid slab, with imaginary modes and those under 50 cm⁻¹ raised to that, which understates the entropy of what is loosely bound. They leave out the layer's own vibrations and the entropy of its arrangements.", "°C": [200, 300, 400], "forward": {"rev-vdW-DF2_zero_point_change_to_the_top_eV": -0.05, "rev-vdW-DF2_prefactor_over_the_top_at_300_°C_per_s": "1.1e+12", "log10_rate_constant_per_s": {"rev-vdW-DF2": [-10.8, -6.8, -4.0], "r²SCAN+rVV10": [-13.8, -9.3, -6.1], "optB88-vdW": [-9.2, -5.5, -2.9], "RPBE": [-13.2, -8.8, -5.7], "range": [4.6, 3.8, 3.2], "range_without_RPBE": [4.6, 3.8, 3.2]}}, "backward": {"rev-vdW-DF2_zero_point_change_to_the_top_eV": -0.02, "rev-vdW-DF2_prefactor_over_the_top_at_300_°C_per_s": "8.9e+12", "log10_rate_constant_per_s": {"rev-vdW-DF2": [7.0, 8.1, 8.8], "r²SCAN+rVV10": [4.4, 5.9, 7.0], "optB88-vdW": [7.6, 8.6, 9.3], "RPBE": [7.9, 8.8, 9.4], "range": [3.5, 2.9, 2.4], "range_without_RPBE": [3.2, 2.7, 2.3]}}, "from_the_gas": {"about": "Of an ideal gas that is trapped at every collision, and then either leaves or takes this step, on 15 sites a nm². It assumes a free way to where the path begins, which may be a ready hole in the layer, so the real chance may be orders of magnitude lower.", "collisions_per_site_and_s_at_10_Pa": [15000.0, 14000.0, 13000.0], "log10_chance_per_collision_if_the_way_in_is_free": {"rev-vdW-DF2": [-17.8, -15.3, -13.5], "r²SCAN+rVV10": [-19.2, -16.5, -14.5], "optB88-vdW": [-16.8, -14.5, -12.9], "RPBE": [-24.1, -20.6, -18.0], "range": [7.3, 6.1, 5.1], "range_without_RPBE": [2.4, 2.0, 1.6]}}}, "in_rev-vdW-DF2": {"apart": {"CO*": "C to 1 Co", "C*": "C to 1 Co and 2 Si", "O*": "O to 1 Co and 1 Si"}, "along_the_path": {"before": {"eV_against_the_top_on_the_structures_mesh": -1.81, "parting_C1–O2_Å": 1.4, "bonded": "C to 1 Co and 2 Si; O to 1 Si"}, "top": {"eV_against_the_top_on_the_structures_mesh": 0.0, "parting_C1–O2_Å": 2.82, "bonded": "C to 1 Co and 2 Si; O to 1 Si"}, "after": {"eV_against_the_top_on_the_structures_mesh": -0.58, "parting_C1–O2_Å": 3.53, "bonded": "C to 1 Co and 2 Si; O to 1 Co and 1 Si"}}, "at_the_top": {"bonds_to_the_slab_Å": {"C1–Si(s)": [1.84, 1.84], "C1–Co(s)": [1.85], "O2–Si(s)": [1.57]}, "bader_charge_e": -2.95, "bader_charges_e": {"C1": -1.61, "O2": -1.34}, "work_function_eV": {"the_layer_alone": 5.38, "with_it": 5.88}, "wavenumbers_cm-1": "12i 145 276 536 787 830", "to_the_nearest_spectators_Å": ["O2–C(l) 2.85", "C1–C(l) 3.39", "C1–C(l) 3.89"], "structure_Å": "C1 0.00 0.00 0.58; O2 2.41 -0.87 1.76; Co(s) 0.67 -0.51 -1.06; Si(s) -1.22 -1.29 0.09; Si(s) 0.41 1.73 0.10; Si(s) 2.47 -1.28 0.25; C(l) 2.45 -3.71 1.51; C(l) -3.28 -0.24 1.39; C(l) 2.41 2.91 1.53"}}, "notes_on_the_results": {"doubts": ["C* on the clean face moves an atom of the slab by 1.04 Å, so it doesn't simply lie on the face as that was cut.", "The clean face's top moves an atom of the slab by 0.86 Å, so it doesn't simply lie on the face as that was cut."]}, "run_times": ["a search for a fragment's layers with the learned potential PET-MAD (144 atoms): 5,457 s on 16 vCPUs (AMD EPYC).", "anneals by molecular dynamics, and relaxations with a learned potential, and not DFT (116 atoms): 148 s on one shared H100.", "relaxations with a learned potential, and not DFT (116 atoms): 1 s on one shared H100.", "rev-vdW-DF2 relaxation of a slab in our DFT code, 4 runs (116 atoms): 83 to 134 s each on 16 vCPUs (AMD EPYC).", "rev-vdW-DF2 single point on a slab in our DFT code, with a search for lower electronic states, 3 runs (116 to 118 atoms): 50 to 568 s each on 16 vCPUs (AMD EPYC).", "a search for a fragment's poses with the learned potential PET-MAD (110 atoms): 304 s on 16 vCPUs (AMD EPYC).", "a search for a step's saddles with the learned potential PET-MAD, 2 runs (110 to 118 atoms): 1,454 to 3,382 s each on 16 vCPUs (AMD EPYC, Intel Xeon).", "a search for a fragment's poses among spectators with the learned potential PET-MAD (118 atoms): 301 s on 16 vCPUs (Intel Xeon).", "rev-vdW-DF2 search for a saddle and its ends in our DFT code, with the learned potential PET-MAD choosing the steps (118 atoms): 1,197 s on 16 vCPUs (Intel Xeon).", "r²SCAN+rVV10 single point on a slab in our DFT code, with a search for lower electronic states, 2 runs (116 to 118 atoms): 226 to 296 s each on 16 vCPUs (AMD EPYC, Intel Xeon).", "optB88-vdW single point on a slab in our DFT code, with a search for lower electronic states, 2 runs (116 to 118 atoms): 59 to 78 s each on 16 vCPUs (AMD EPYC).", "RPBE single point on a slab in our DFT code, with a search for lower electronic states, 2 runs (116 to 118 atoms): 49 to 98 s each on 16 vCPUs (AMD EPYC, Intel Xeon).", "rev-vdW-DF2 force constants of an adsorbate by finite differences in our DFT code (118 atoms): 244 s on 16 vCPUs (AMD EPYC)."]}